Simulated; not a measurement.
{"material": "AgNbO₃/KNbO₃ on KNbO₃(001)", "family": "junctions of perovskite oxides", "design": {"substrate": "KNbO3", "face": "001", "first": "AgNbO3", "second": "KNbO3"}, "junction": "AgNbO₃/KNbO₃ on KNbO₃(001)", "structure": "perovskite", "substrate": "KNbO₃", "face": "(001)", "method": {"program": "dft", "version": "0.2.0 for most permittivities and relaxations of superlattices", "settings": "PAW at 520 eV. Each layer is relaxed in r²SCAN as a strained bulk crystal. Its band edges are those of a dielectric-dependent hybrid, which is PBE0 with its share of exact exchange set once to the inverse of the layer's electronic permittivity in r²SCAN. r²SCAN adds the shifts from a finer k-mesh and from spin–orbit coupling. The potentials at the atoms of an r²SCAN superlattice line up the two layers, whose middles are held while the interfaces relax, and the barriers are the mean of its two interfaces'."}, "check_against_measurements": {"summary": "The barrier for holes was compared with five measured junctions (Schafranek et al., 2011; Treske et al., 2015; Baniecki et al., 2017; Kim et al., 2019; Hoffmann et al., 2026), which are too few for a verdict. Two of the five are photoemission values that their authors think 0.3 and 0.4 eV too small, and two more junctions were left out since laboratories disagree. Its mean error was 0.58 eV in a value, more than the measured values' mean size of 0.34 eV, and 0.43 eV in a change between two junctions, which beats predicting no change (0.73 eV) only through one of the five. Two barriers calculated as 1.1 eV were measured as 0.16 and 0.30 eV, and one calculated as −0.54 eV as 0.15 eV. HSE06, which hadn't been chosen beforehand, did better on the same five, with 0.37 eV in a value and 0.16 eV in a change. The barrier for electrons did worse than predicting no change, with a mean error of 1.2 eV on six junctions, whose values were derived from valence offsets and gaps, or from tunnelling fits that their authors call underestimates (Kim et al., 2017 and 2019; Cho et al., 2021). Alloys and the gaps are unchecked.", "properties": {"barrier for holes": {"bar": "missed, with too few cases, an error in a change of 0.43 eV, against a bar of 0.35 and 0.73 for predicting no change, and an error in a value of 0.58 eV, against a bar of 0.17", "least_change_taken_as_resolved": "0.75 eV"}}, "failed": {"barrier for electrons": "an error in a change of 0.83 eV, against a bar of 0.13 and 0.27 for predicting no change"}}, "warnings": "An alloy is one small ordered cell, the interfaces are undoped, and the atoms don't vibrate. Whether a layer could be grown, or would relax its strain, separate or take another structure, is untested. Each bulk layer keeps a centre of inversion, so a ferroelectric is calculated unpolarised. The superlattice's free planes can polarise. In five junctions with a titanate, barring their moves in the plane changed the r²SCAN line-up by up to 0.05 eV. Relaxed in the DFT code's r²SCAN, eleven alloys' lattice constants lay from 0.1% below to 0.8% above the interpolated ones, so an alloy's strains can be out by that much. Two B cations in equal amounts are in rock-salt order, whose gap may be far from a random alloy's. The layers share an AO plane at one interface and a BO₂ plane at the other, and the barriers are the mean of the two. Those planes leave no charge even where the cations' valences differ, so any electron gas is left out.", "definitions": "The barrier for electrons is the second layer's conduction edge less the first's, and that for holes is the first's valence edge less the second's. Of the four methods, the last is the result, and the only one that the check against measurements speaks of. The substrate only sets the lattice in the plane. Strain is positive under tension, against a lattice that in an alloy is interpolated linearly between calculated ones.", "barriers_from_the_first_layer_into_the_second_eV": {"r²SCAN": {"electrons": -0.031, "holes": 0.456}, "HSE06": {"electrons": -0.052, "holes": 0.388}, "dielectric-dependent hybrid": {"electrons": 0.025, "holes": 0.584}, "that hybrid with spin–orbit coupling": {"electrons": -0.014, "holes": 0.666}}, "calculated_alignment": "between straddling and staggered, as one barrier is under 0.1 eV", "layers": [{"material": "AgNbO₃", "is_an_ordered_model_of_an_alloy": false, "strains_along_the_cell_vectors_in_the_plane_percent": [1.75, 1.75], "principal_strains_in_the_plane_percent": [1.75, 1.75], "strain_along_the_growth_percent": -1.09, "mean_bonds_A": {"Nb–O": 2.004}, "mean_B_O_B_angles_degrees": {"in the plane": 164.8, "across the plane": 157.3}, "electronic_permittivity_r2scan": 7.08, "share_of_exact_exchange": 0.141, "orbitals_of_the_edges_r2scan": {"valence": {"O 2p": 0.603, "Ag 4d": 0.397}, "conduction": {"Nb 4d": 0.999}}, "gap_eV": {"r²SCAN": 1.522, "HSE06": 2.492, "dielectric-dependent hybrid": 2.324, "that hybrid with spin–orbit coupling": 2.237}, "structure_before_relaxing_A": {"symbols": ["O", "O", "O", "O", "O", "O", "O", "O", "O", "O", "O", "O", "Nb", "Nb", "Nb", "Nb", "Ag", "Ag", "Ag", "Ag"], "cell": [[5.652, 0.0, 0.0], [0.0, 5.652, 0.0], [0.0, 0.0, 7.774825]], "positions": [[1.2717, 1.5543, -0.19437], [4.0977, 1.2717, 0.19437], [1.5543, 4.3803, -0.19437], [4.3803, 4.0977, 0.19437], [0.282602, 0.0, 1.943706], [2.543398, 2.826, 1.943706], [1.2717, 1.5543, 4.081782], [4.0977, 1.2717, 3.693043], [1.5543, 4.3803, 4.081782], [4.3803, 4.0977, 3.693043], [-0.282602, 0.0, 5.831119], [3.108602, 2.826, 5.831119], [0.0, 0.0, 0.0], [2.826, 2.826, 0.0], [0.0, 0.0, 3.887412], [2.826, 2.826, 3.887412], [2.826, 0.0, 1.943706], [0.0, 2.826, 1.943706], [2.826, 0.0, 5.831119], [0.0, 2.826, 5.831119]]}, "structure_after_relaxing_A": {"symbols": ["O", "O", "O", "O", "O", "O", "O", "O", "O", "O", "O", "O", "Nb", "Nb", "Nb", "Nb", "Ag", "Ag", "Ag", "Ag"], "cell": [[5.652, 0.0, 0.0], [0.0, 5.652, 0.0], [0.0, 0.0, 7.770601]], "positions": [[1.410799, 1.415307, 7.504328], [4.236799, 1.410693, 0.266273], [1.415201, 4.241307, 7.504328], [4.241201, 4.236693, 0.266273], [0.3901, 0.000753, 1.94265], [2.4359, 2.826753, 1.94265], [1.410799, 1.415307, 4.151574], [4.236799, 1.410693, 3.619028], [1.415201, 4.241307, 4.151574], [4.241201, 4.236693, 3.619028], [5.2619, -0.000753, 5.827951], [3.2161, 2.825247, 5.827951], [0.0, -0.0, -0.0], [2.826, 2.826, -0.0], [0.0, -0.0, 3.885301], [2.826, 2.826, 3.885301], [2.847535, -0.000198, 1.94265], [-0.021535, 2.825802, 1.94265], [2.804465, 0.000198, 5.827951], [0.021535, 2.826198, 5.827951]]}}, {"material": "KNbO₃", "is_an_ordered_model_of_an_alloy": false, "strains_along_the_cell_vectors_in_the_plane_percent": [0.0, 0.0], "principal_strains_in_the_plane_percent": [0.0, 0.0], "strain_along_the_growth_percent": 0.0, "mean_bonds_A": {"Nb–O": 1.998}, "mean_B_O_B_angles_degrees": {"in the plane": 180.0, "across the plane": 180.0}, "electronic_permittivity_r2scan": 5.73, "share_of_exact_exchange": 0.174, "orbitals_of_the_edges_r2scan": {"valence": {"O 2p": 1.0}, "conduction": {"Nb 4d": 1.0}}, "gap_eV": {"r²SCAN": 1.947, "HSE06": 2.828, "dielectric-dependent hybrid": 2.934, "that hybrid with spin–orbit coupling": 2.889}, "structure_before_relaxing_A": {"symbols": ["O", "O", "O", "O", "O", "O", "O", "O", "O", "O", "O", "O", "Nb", "Nb", "Nb", "Nb", "K", "K", "K", "K"], "cell": [[5.652, 0.0, 0.0], [0.0, 5.652, 0.0], [0.0, 0.0, 7.992]], "positions": [[1.2717, 1.5543, -0.199828], [4.0977, 1.2717, 0.199828], [1.5543, 4.3803, -0.199828], [4.3803, 4.0977, 0.199828], [0.28256, 0.0, 1.998], [2.54344, 2.826, 1.998], [1.2717, 1.5543, 4.195828], [4.0977, 1.2717, 3.796172], [1.5543, 4.3803, 4.195828], [4.3803, 4.0977, 3.796172], [-0.28256, 0.0, 5.994], [3.10856, 2.826, 5.994], [0.0, 0.0, 0.0], [2.826, 2.826, 0.0], [0.0, 0.0, 3.996], [2.826, 2.826, 3.996], [2.826, 0.0, 1.998], [0.0, 2.826, 1.998], [2.826, 0.0, 5.994], [0.0, 2.826, 5.994]]}, "structure_after_relaxing_A": {"symbols": ["O", "O", "O", "O", "O", "O", "O", "O", "O", "O", "O", "O", "Nb", "Nb", "Nb", "Nb", "K", "K", "K", "K"], "cell": [[5.652, 0.0, 0.0], [0.0, 5.652, 0.0], [0.0, 0.0, 7.992261]], "positions": [[1.413109, 1.412932, 7.992041], [4.239109, 1.413068, 0.00022], [1.412891, 4.238932, 7.992041], [4.238891, 4.239068, 0.00022], [-0.000508, -0.000347, 1.998065], [2.826508, 2.825653, 1.998065], [1.413109, 1.412932, 3.99635], [4.239109, 1.413068, 3.99591], [1.412891, 4.238932, 3.99635], [4.238891, 4.239068, 3.99591], [5.652508, 0.000347, 5.994196], [2.825492, 2.826347, 5.994196], [0.0, -0.0, 0.0], [2.826, 2.826, 0.0], [0.0, -0.0, 3.99613], [2.826, 2.826, 3.99613], [2.825328, -0.000307, 1.998065], [0.000672, 2.825693, 1.998065], [2.826672, 0.000307, 5.994196], [-0.000672, 2.826307, 5.994196]]}}], "superlattice": {"thicknesses_A": {"AgNbO₃": 21.4, "KNbO₃": 26.0}, "atoms_held": [1, 3, 6, 8, 11, 14, 17, 20, 23, 26, 29, 31, 34, 36, 39, 42, 45, 48, 51, 53, 56, 59, 63, 66, 70, 73, 76, 79, 82, 85, 89, 92, 95, 98, 102, 105, 108, 111, 115, 118], "structure_before_relaxing_A": {"symbols": ["O", "O", "O", "O", "O", "O", "O", "O", "O", "O", "O", "O", "O", "O", "O", "O", "O", "O", "O", "O", "O", "O", "O", "O", "O", "O", "O", "O", "O", "O", "O", "O", "O", "Nb", "Nb", "Nb", "Nb", "Nb", "Nb", "Nb", "Nb", "Nb", "Nb", "Nb", "Ag", "Ag", "Ag", "Ag", "Ag", "Ag", "Ag", "Ag", "Ag", "Ag", "Ag", "O", "O", "O", "O", "O", "O", "O", "O", "O", "O", "O", "O", "O", "O", "O", "O", "O", "O", "O", "O", "O", "O", "O", "O", "O", "O", "O", "O", "O", "O", "O", "O", "O", "O", "O", "O", "O", "O", "O", "Nb", "Nb", "Nb", "Nb", "Nb", "Nb", "Nb", "Nb", "Nb", "Nb", "Nb", "Nb", "Nb", "K", "K", "K", "K", "K", "K", "K", "K", "K", "K", "K", "K", "K"], "cell": [[5.652, 0.0, 0.0], [0.0, 5.652, 0.0], [0.0, 0.0, 47.344001]], "positions": [[1.410799, 1.415307, 47.077728], [1.410799, 1.415307, 7.504328], [1.410799, 1.415307, 15.274929], [4.236799, 1.410693, 8.036874], [4.236799, 1.410693, 15.807475], [1.415201, 4.241307, 47.077728], [1.415201, 4.241307, 7.504328], [1.415201, 4.241307, 15.274929], [4.241201, 4.236693, 8.036874], [4.241201, 4.236693, 15.807475], [0.3901, 0.000753, 1.94265], [0.3901, 0.000753, 9.713251], [0.3901, 0.000753, 17.483852], [2.4359, 2.826753, 1.94265], [2.4359, 2.826753, 9.713251], [2.4359, 2.826753, 17.483852], [1.410799, 1.415307, 4.151574], [1.410799, 1.415307, 11.922175], [1.410799, 1.415307, 19.692776], [4.236799, 1.410693, 3.619028], [4.236799, 1.410693, 11.389629], [4.236799, 1.410693, 19.16023], [1.415201, 4.241307, 4.151574], [1.415201, 4.241307, 11.922175], [1.415201, 4.241307, 19.692776], [4.241201, 4.236693, 3.619028], [4.241201, 4.236693, 11.389629], [4.241201, 4.236693, 19.16023], [5.2619, 5.651247, 5.827951], [5.2619, 5.651247, 13.598552], [3.2161, 2.825247, 5.827951], [3.2161, 2.825247, 13.598552], [3.2161, 2.825247, 21.369153], [-0.0, -0.0, -0.0], [-0.0, -0.0, 7.770601], [-0.0, -0.0, 15.541202], [2.826, 2.826, 7.770601], [2.826, 2.826, 15.541202], [-0.0, -0.0, 3.885301], [-0.0, -0.0, 11.655902], [-0.0, -0.0, 19.426503], [2.826, 2.826, 3.885301], [2.826, 2.826, 11.655902], [2.826, 2.826, 19.426503], [2.847535, 5.651802, 1.94265], [2.847535, 5.651802, 9.713251], [2.847535, 5.651802, 17.483852], [5.630465, 2.825802, 1.94265], [5.630465, 2.825802, 9.713251], [5.630465, 2.825802, 17.483852], [2.804465, 0.000198, 5.827951], [2.804465, 0.000198, 13.598552], [0.021535, 2.826198, 5.827951], [0.021535, 2.826198, 13.598552], [0.021535, 2.826198, 21.369153], [1.413109, 1.412932, 23.366998], [1.413109, 1.412932, 31.359259], [1.413109, 1.412932, 39.35152], [4.239109, 1.413068, 23.367438], [4.239109, 1.413068, 31.359699], [4.239109, 1.413068, 39.35196], [4.239109, 1.413068, 0.00022], [1.412891, 4.238932, 23.366998], [1.412891, 4.238932, 31.359259], [1.412891, 4.238932, 39.35152], [4.238891, 4.239068, 23.367438], [4.238891, 4.239068, 31.359699], [4.238891, 4.239068, 39.35196], [4.238891, 4.239068, 0.00022], [5.651492, 5.651653, 25.365283], [5.651492, 5.651653, 33.357544], [5.651492, 5.651653, 41.349805], [2.826508, 2.825653, 25.365283], [2.826508, 2.825653, 33.357544], [2.826508, 2.825653, 41.349805], [1.413109, 1.412932, 27.363568], [1.413109, 1.412932, 35.355829], [1.413109, 1.412932, 43.34809], [4.239109, 1.413068, 27.363128], [4.239109, 1.413068, 35.355389], [4.239109, 1.413068, 43.34765], [1.412891, 4.238932, 27.363568], [1.412891, 4.238932, 35.355829], [1.412891, 4.238932, 43.34809], [4.238891, 4.239068, 27.363128], [4.238891, 4.239068, 35.355389], [4.238891, 4.239068, 43.34765], [0.000508, 0.000347, 21.369153], [0.000508, 0.000347, 29.361414], [0.000508, 0.000347, 37.353675], [0.000508, 0.000347, 45.345936], [2.825492, 2.826347, 29.361414], [2.825492, 2.826347, 37.353675], [2.825492, 2.826347, 45.345936], [-0.0, -0.0, 23.367218], [-0.0, -0.0, 31.359479], [-0.0, -0.0, 39.35174], [2.826, 2.826, 23.367218], [2.826, 2.826, 31.359479], [2.826, 2.826, 39.35174], [2.826, 2.826, 0.0], [-0.0, -0.0, 27.363348], [-0.0, -0.0, 35.355609], [-0.0, -0.0, 43.34787], [2.826, 2.826, 27.363348], [2.826, 2.826, 35.355609], [2.826, 2.826, 43.34787], [2.825328, 5.651693, 25.365283], [2.825328, 5.651693, 33.357544], [2.825328, 5.651693, 41.349805], [0.000672, 2.825693, 25.365283], [0.000672, 2.825693, 33.357544], [0.000672, 2.825693, 41.349805], [2.826672, 0.000307, 21.369153], [2.826672, 0.000307, 29.361414], [2.826672, 0.000307, 37.353675], [2.826672, 0.000307, 45.345936], [5.651328, 2.826307, 29.361414], [5.651328, 2.826307, 37.353675], [5.651328, 2.826307, 45.345936]]}, "structure_after_relaxing_A": {"symbols": ["O", "O", "O", "O", "O", "O", "O", "O", "O", "O", "O", "O", "O", "O", "O", "O", "O", "O", "O", "O", "O", "O", "O", "O", "O", "O", "O", "O", "O", "O", "O", "O", "O", "Nb", "Nb", "Nb", "Nb", "Nb", "Nb", "Nb", "Nb", "Nb", "Nb", "Nb", "Ag", "Ag", "Ag", "Ag", "Ag", "Ag", "Ag", "Ag", "Ag", "Ag", "Ag", "O", "O", "O", "O", "O", "O", "O", "O", "O", "O", "O", "O", "O", "O", "O", "O", "O", "O", "O", "O", "O", "O", "O", "O", "O", "O", "O", "O", "O", "O", "O", "O", "O", "O", "O", "O", "O", "O", "O", "Nb", "Nb", "Nb", "Nb", "Nb", "Nb", "Nb", "Nb", "Nb", "Nb", "Nb", "Nb", "Nb", "K", "K", "K", "K", "K", "K", "K", "K", "K", "K", "K", "K", "K"], "cell": [[5.652, 0.0, 0.0], [0.0, 5.652, 0.0], [0.0, 0.0, 47.344001]], "positions": [[1.391845, 1.459167, 47.228764], [1.410799, 1.415307, 7.504328], [1.584935, 1.238551, 15.276194], [4.236799, 1.410693, 8.036874], [4.465157, 1.627961, 15.752741], [1.434972, 4.285139, 47.228509], [1.415201, 4.241307, 7.504328], [1.239541, 4.061414, 15.319789], [4.241201, 4.236693, 8.036874], [4.02001, 4.452566, 15.791457], [0.248775, 0.052385, 1.960385], [0.3901, 0.000753, 9.713251], [0.285759, -0.030528, 17.474933], [2.578111, 2.878794, 1.960388], [2.4359, 2.826753, 9.713251], [2.569478, 2.687469, 17.457144], [1.223479, 1.572471, 4.11952], [1.410799, 1.415307, 11.922175], [1.231705, 1.526551, 19.626703], [3.99596, 1.148233, 3.671303], [4.236799, 1.410693, 11.389629], [4.082677, 1.192276, 19.292984], [1.603425, 4.398443, 4.119829], [1.415201, 4.241307, 11.922175], [1.557283, 4.331383, 19.490216], [4.482981, 3.974125, 3.67171], [4.241201, 4.236693, 11.389629], [4.371074, 4.040388, 19.300475], [5.285253, 5.635844, 5.828443], [5.2619, 5.651247, 13.598552], [3.193232, 2.809512, 5.828526], [3.2161, 2.825247, 13.598552], [2.972581, 2.79594, 21.391524], [0.018013, 0.169954, -0.001996], [0.0, 0.0, 7.770601], [0.024932, 0.22345, 15.526752], [2.826, 2.826, 7.770601], [2.809417, 3.047117, 15.53408], [0.029641, -0.260874, 3.896499], [0.0, 0.0, 11.655902], [-0.176469, -0.065224, 19.399043], [2.797342, 2.56513, 3.896563], [2.826, 2.826, 11.655902], [2.612234, 2.800392, 19.438512], [2.849343, 5.574905, 1.918556], [2.847535, 5.651802, 9.713251], [2.782987, 5.730316, 17.473656], [5.629551, 2.749182, 1.91842], [5.630465, 2.825802, 9.713251], [5.586949, 2.871249, 17.509014], [2.840066, -0.060884, 5.870476], [2.804465, 0.000198, 13.598552], [-0.013453, 2.765038, 5.870297], [0.021535, 2.826198, 13.598552], [-0.053695, 2.767125, 21.419956], [1.361185, 1.388776, 23.307835], [1.413109, 1.412932, 31.359259], [1.414832, 1.384145, 39.348098], [4.190414, 1.358964, 23.426334], [4.239109, 1.413068, 31.359699], [4.238225, 1.384051, 39.355282], [4.205668, 1.388077, 0.088948], [1.379132, 4.199805, 23.341879], [1.412891, 4.238932, 31.359259], [1.411339, 4.210179, 39.348127], [4.203538, 4.206039, 23.443859], [4.238891, 4.239068, 31.359699], [4.239984, 4.210058, 39.355276], [4.273186, 4.214025, 0.088942], [5.677689, 5.64133, 25.368652], [5.651492, 5.651653, 33.357544], [5.664572, 5.670961, 41.350031], [2.785256, 2.801586, 25.373403], [2.826508, 2.825653, 33.357544], [2.813761, 2.844926, 41.349968], [1.417099, 1.424745, 27.383541], [1.413109, 1.412932, 35.355829], [1.413704, 1.480633, 43.369613], [4.240719, 1.428279, 27.359257], [4.239109, 1.413068, 35.355389], [4.242919, 1.480994, 43.326587], [1.415743, 4.253475, 27.377087], [1.412891, 4.238932, 35.355829], [1.412797, 4.306628, 43.36956], [4.244685, 4.250997, 27.355897], [4.238891, 4.239068, 35.355389], [4.235586, 4.307021, 43.3266], [-0.11064, -0.098374, 21.389932], [-0.004787, 0.001202, 29.363677], [0.000508, 0.000347, 37.353675], [-0.060778, 0.040065, 45.344831], [2.831606, 2.829742, 29.364498], [2.825492, 2.826347, 37.353675], [2.887444, 2.866091, 45.344719], [0.10776, -0.045771, 23.366393], [0.0, 0.0, 31.359479], [0.001154, 0.124613, 39.352867], [2.954921, 2.786463, 23.383775], [2.826, 2.826, 31.359479], [2.825044, 2.950622, 39.352978], [2.808686, 2.995969, -0.001836], [0.008315, -0.144796, 27.365087], [0.0, 0.0, 35.355609], [-0.003602, -0.083456, 43.34867], [2.830052, 2.680353, 27.370315], [2.826, 2.826, 35.355609], [2.830124, 2.742545, 43.348853], [2.850502, 5.592063, 25.381185], [2.825328, 5.651693, 33.357544], [2.825012, 5.67254, 41.348899], [0.033504, 2.764245, 25.367339], [0.000672, 2.825693, 33.357544], [0.001403, 2.846525, 41.348909], [2.805356, -0.024266, 21.42172], [2.828853, -0.038076, 29.375301], [2.826672, 0.000307, 37.353675], [2.83267, 0.044478, 45.339231], [5.653029, 2.788573, 29.374752], [5.651328, 2.826307, 37.353675], [5.646042, 2.870464, 45.339227]]}}, "run_times": ["r²SCAN relaxation of a strained layer in the DFT code, 4 runs (20 atoms): 16 to 40 s each on 16 vCPUs (AMD EPYC, Intel Xeon).", "r²SCAN bands and permittivity of a strained layer in the DFT code, 2 runs (20 atoms): 59 to 78 s each on 16 vCPUs (AMD EPYC, Intel Xeon).", "r²SCAN, HSE06, dielectric-dependent hybrid and spin–orbit levels of a strained layer in the DFT code, 2 runs (20 atoms): 92 to 151 s each on 16 vCPUs (AMD EPYC, Intel Xeon).", "r²SCAN relaxation of the superlattice (120 atoms): 318 s on 16 vCPUs (AMD EPYC)."]}